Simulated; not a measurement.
{"formula": "Sc5Te6", "space_group": "P-3m1", "property": "electric field gradients and quadrupole couplings", "method": {"name": "r²SCAN+rVV10", "program": "dft", "known_error": "In our tests on 74 crystals, 83 quadrupole couplings of various elements lay typically 10% from the measured ones, and within 25% four times in five, though small ones can be far off."}, "notes": ["The gradients are for atoms at rest. Vzz is the tensor's principal value of largest size. A coupling is the size of eQVzz/h, for the isotope's tabulated quadrupole moment Q (Stone, IAEA, INDC(NDS)-0833, 2021). A site's number counts its element's sites in the structure's order.", "Spin–orbit coupling is left out, which can move the gradients at and beside Te. In our tests it moved some heavy elements' by next to nothing, and Bi's in Bi₂Se₃ by over half."], "caution": "Some of these results are doubtful; see the notes after them.", "values": {"sites": {"Sc1": {"Vzz_1e21_V_per_m2": -0.75, "asymmetry": 0.0, "Vzz_axis": "along c", "isotope": "45Sc", "quadrupole_coupling_size_MHz": 4.01, "highest_NQR_line_MHz": 0.859}, "Sc2": {"Vzz_1e21_V_per_m2": -0.73, "asymmetry": 0.0, "Vzz_axis": "along c", "isotope": "45Sc", "quadrupole_coupling_size_MHz": 3.87, "highest_NQR_line_MHz": 0.829}, "Sc3": {"Vzz_1e21_V_per_m2": -2.88, "asymmetry": 0.03, "Vzz_axis": "at 51° to its shortest bond (to Te)", "isotope": "45Sc", "quadrupole_coupling_size_MHz": 15.3, "highest_NQR_line_MHz": 3.28}, "Sc4": {"Vzz_1e21_V_per_m2": -2.91, "asymmetry": 0.07, "Vzz_axis": "at 56° to its shortest bond (to Te)", "isotope": "45Sc", "quadrupole_coupling_size_MHz": 15.5, "highest_NQR_line_MHz": 3.32}, "Te1": {"Vzz_1e21_V_per_m2": -5.22, "asymmetry": 0.14}, "Te2": {"Vzz_1e21_V_per_m2": -5.25, "asymmetry": 0.18}, "Te3": {"Vzz_1e21_V_per_m2": -5.69, "asymmetry": 0.14}}}, "structure": {"cell": {"a": 12.401, "c": 6.744}, "sites": [["Sc", "1a", 0, 0, 0], ["Sc", "2d", "1/3", "2/3", 0.4975], ["Sc", "6g", 0.329, 0, 0], ["Sc", "6h", 0.3372, 0, 0.5], ["Te", "6i", 0.1089, 0.8911, 0.2562], ["Te", "6i", 0.2242, 0.7758, 0.7521], ["Te", "6i", 0.4425, 0.5575, 0.2425]], "relaxed_in": "r²SCAN+rVV10", "starting_structure": "a guess, made by putting other elements into another crystal's structure, and relaxing or resizing it with learned potentials"}, "ground_state": {"method": "r²SCAN+rVV10", "program": "dft", "energy_above_hull_meV_per_atom": 0, "magnetic_order": "none"}, "notes_on_the_results": {"notes": ["At Sc2, a coarser mesh of k-points changes the gradient by 5%.", "At Te1, Te2 and Te3, a coarser mesh of k-points may change the gradient by up to a quarter, or by 0.04 × 10²¹ V/m² where it is small."]}, "run_times": {"this_property": ["r²SCAN+rVV10 single point with electric field gradients, 2 runs (33 atoms): 45 s (72 k-points) and 47 s (144 k-points) on 16 vCPUs (AMD EPYC)."]}}